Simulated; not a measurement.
{"formula": "CrPa(PO4)2", "space_group": "C2/m", "property": "band gap", "method": {"name": "HSE06, without phonons or spin–orbit coupling", "program": "dft", "known_error": "We have no test on such magnets, and in our tests on four magnetic dioxides of actinides HSE06 missed the measured gap by 0.3 eV on average."}, "notes": ["Excitations within a partly filled d shell can absorb light far below this gap.", "Spin–orbit coupling, which is left out, splits a partly filled f shell, and may change this gap markedly.", "Coordinates of k are in the reciprocal axes of the conventional cell.", "The remaining notes are on the crystal's structure and ground state.", "Few compounds of Pa have been made, so a missing competing phase is likelier than usual.", "A partly filled 5f shell has several states in r²SCAN, and a calculation can end in one that is up to 0.1 eV per atom above the lowest, with another gap and another ranking of the magnetic orders.", "r²SCAN puts the filled 5f levels of protactinium too high and the empty ones too low, so the real gap may be much wider than r²SCAN's, as it was by 1.5 to 2 eV in our tests of three dioxides.", "r²SCAN+U can choose the wrong magnetic order, or give one to a crystal that really has none.", "With a U, an order of the d orbitals can distort a crystal far more than it really does."], "caution": "The crystal's structure or ground state is in some doubt; see the notes after the results.", "structure": {"cell": {"a": 10.513, "b": 5.2, "c": 7.255, "beta": 131.6}, "sites": [["Cr", "2a", 0, 0, 0], ["Pa", "2c", 0, 0, 0.5], ["P", "4i", 0.4109, 0, 0.6727], ["O", "4i", 0.2765, 0, 0.6962], ["O", "4i", 0.3409, 0, 0.4112], ["O", "8j", 0.0206, 0.252, 0.8025]], "relaxed_in": "r²SCAN+U (U = 1 eV on Cr)", "starting_structure": "a calculated one from the Alexandria database"}, "values": {"band_gap_eV": 3.15, "gap_type": "direct", "valence_top_at": "zone-boundary point k = (1, 0, −0.5)", "conduction_bottom_at": "zone-boundary point k = (1, 0, −0.5)", "least_direct_gap_eV": 3.15, "band_gap_with_spin_orbit_eV": null, "sizes_of_the_largest_moments_within_atomic_spheres_μB": {"Cr": 3.19, "Pa": 0.81}}, "ground_state": {"method": "r²SCAN+U", "program": "dft", "energy_above_hull_meV_per_atom": 83, "band_gap_eV": 0.95, "band_gap_with_spin_orbit_eV": 0.84, "magnetic_order": "ferromagnetic", "kind_of_order_is_decided_in_this_method": false}, "notes_on_the_results": {"notes": ["Both edges belong to the majority spin.", "HSE06 with spin–orbit coupling isn't set up here for magnets. The change that the coupling makes in r²SCAN+U would leave a gap of 3.04 eV, but what it does to this partly filled shell there needn't hold in HSE06.", "The remaining notes are on the crystal's structure and ground state.", "The crystal's relaxation moved far from the starting structure.", "The crystal's relaxation began in space group P-3m1 with 12 atoms in the primitive cell, and didn't keep that symmetry.", "The ground state's moments on protactinium are the spins alone, without the orbital moments that spin–orbit coupling brings. The real moments on protactinium, and their order, may be quite different, or they may vanish.", "The magnetic order is undecided, since the lowest states are too close to rank with confidence.", "The gap depends on the order: in r²SCAN+U and on the same k-points, another state, with opposed spins and no net moment, has a gap that is 0.09 eV wider."]}, "run_times": {"this_property": ["HSE06 single point with band energies, 2 runs (12 atoms, 45 k-points, bands at 6 k-points, spin-polarised): 2.5 to 4.5 min each on 16 vCPUs (Intel Xeon).", "PBEsol+U single point, 3 runs (12 atoms, 18 k-points, spin-polarised): 16 to 42 s each on 4 vCPUs (Intel Xeon), summing to 97 s.", "PBEsol+U search for the lowest filling of the orbitals (12 atoms, 18 k-points, spin-polarised, light settings): 1.8 min on 4 vCPUs (Intel Xeon).", "Together these used 2.1 vCPU-hours."]}}